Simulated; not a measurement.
{"formula": "Li2ZrGeSe4", "space_group": "P2/m", "property": "refractive index and optical absorption", "method": {"name": "r²SCAN by independent particles, moved to HSE06's gap, without excitons, local fields, phonons or spin–orbit coupling", "program": "dft", "known_error": "In our tests on 54 crystals with direct gaps over 1.2 eV, it missed the refractive index measured below the gap by 3% on average, while Abbe numbers were about a quarter too high, and absorption near the edge was often only half the measured."}, "notes": ["Coordinates of k are in the reciprocal axes of the conventional cell."], "caution": "The crystal's structure or ground state is in some doubt; see the notes after the results.", "structure": {"cell": {"a": 6.702, "b": 3.897, "c": 6.858, "beta": 108.95}, "sites": [["Li", "1a", 0, 0, 0], ["Li", "1f", 0, 0.5, 0.5], ["Zr", "1e", 0.5, 0.5, 0], ["Ge", "1g", 0.5, 0, 0.5], ["Se", "2m", 0.2594, 0, 0.7577], ["Se", "2n", 0.2575, 0.5, 0.2426]], "relaxed_in": "r²SCAN", "starting_structure": "a calculated one from the Alexandria database"}, "values": {"refractive_index_at_long_wavelengths": 3.25, "electronic_permittivity": 10.6, "refractive_index_at_589_nm": 4.59, "refractive_index_at_589_nm_by_polarisation": {"nearly perpendicular to the bc plane": 3.12, "along b": 4.24, "at 3° from c": 6.05}, "birefringence_at_long_wavelengths": 0.716, "birefringence_at_589_nm": 2.93, "abbe_number": null, "onset_of_direct_absorption_at_1_per_μm_eV": 1.48, "onset_above_band_gap_eV": 1.08, "onset_of_direct_absorption_at_10_per_μm_eV": 1.93, "direct_absorption_at_589_nm_per_μm": 23, "efficiency_of_an_ideal_solar_cell_0.5_μm_thick_by_direct_absorption_percent": 4.4}, "ground_state": {"method": "r²SCAN", "program": "dft", "energy_above_hull_meV_per_atom": 40, "magnetic_order": "none"}, "notes_on_the_results": {"notes": ["Every transition is moved up by 0.35 eV, which makes the least direct gap 0.72 eV, as in HSE06. The band gap in HSE06 is 0.40 eV, and without phonons nothing is absorbed between the two.", "The transition across r²SCAN's least direct gap, at the zone-boundary point k = (0.5, 0, −0.5), is weak: its Kane energy 2|p|²/m is 0.01 eV, as a mean over polarisations. The first transition at that point whose mean Kane energy is 1 eV or more lies 1.32 eV higher.", "Direct absorption that is under 1 per μm, but can still matter in a thick piece, begins at the least direct gap of 0.72 eV.", "Some polarisation reaches 1 per μm at 1.42 eV, and at 1.78 eV all of them do, a spread of 0.36 eV. The first polarisation lies along b and the last nearly perpendicular to the bc plane, 90° apart.", "Up to 8 eV, the mean ε₂, smoothed by 0.1 eV, has peaks of 15 at 2.3 eV and 15 at 4.8 eV.", "Light of 589 nm lies above the direct gap, so the index there is the real part of a complex one, which we haven't tested and which can change fast with the wavelength. The mean index doesn't rise from 656 nm to 486, where it is 4.20 and 2.67, so it has no Abbe number.", "Sunlight (AM1.5G) offers 66.9 mA/cm² above the band gap of 0.40 eV, of which a film 500 nm thick on a mirror, with no reflection at its front, absorbs 33.9 by direct transitions. With only the radiative loss of a perfect absorber with that gap, a film's efficiency would be 4.4%. With so indirect a gap a real film also absorbs with a phonon's help, as silicon does, and could be far more efficient.", "The onsets share the error of HSE06's gap. In our tests on 27 semiconductors to which it gave under 1 eV, HSE06 missed the measured gap by 0.2 eV on average.", "The remaining notes are on the crystal's structure and ground state.", "In r²SCAN, a gap as narrow as this crystal's is often half the real one, or less."]}, "run_times": {"this_property": ["HSE06 single point with band energies, 2 runs (8 atoms, 96 k-points): 15 s (bands at 5 k-points) and 65 s (bands at 1 k-point) on 16 vCPUs.", "r²SCAN single point with independent-particle optics (8 atoms, 200 k-points, 100-point k-mesh for the optics, 86 bands, k·p interpolation between the k-points): 91 s on 4 vCPUs (Intel Xeon).", "r²SCAN single point with independent-particle optics (8 atoms, 200 k-points, 1 k-point for the optics, 16 empty bands): 37 s on 4 vCPUs (Intel Xeon).", "Together these used 30 vCPU-minutes."]}}